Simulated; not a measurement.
{"formula": "Er2CoSi2", "space_group": "C2/m", "property": "optical response and colour of a metal", "method": {"name": "r²SCAN", "program": "our DFT code", "known_error": "In our tests on 21 metals, its reflectance near 633 nm missed the measured one by 4 percentage points in the median, but by 19 to 28 in copper, TiN and AuAl₂, and in an earlier test by 38 in VN."}, "notes": ["The spectrum is that of independent particles, without local fields or spin–orbit coupling. The free electrons' damping isn't calculated, but taken as 0.1 eV. The transitions between bands are smeared by 0.1 eV, and their lifetimes, which would smooth peaks and dips, are left out.", "A reflectance is a flat surface's at normal incidence, and the colour is that of its mirror reflection in daylight. They and ε are means over polarisations. The film is free-standing and has that mean ε, and the sunlight is AM1.5G. The sphere is far smaller than the wavelength, and a value for a range is a mean over photon energy.", "These are the figures of the magnetic order that is given, and can change much with that order. The plasma energy and colour can be far off if the moments are false. Its magnetic order, with its orbitals, has less symmetry than the structure, and so adds to any difference between polarisations. Domains, or warmth, would average that part out. The 4f electrons of Er are held in the core, so every transition from or to them is missing.", "The lowest plasmon is taken as the first energy at which ε₁ rises through zero with an ε₂ under 2, or under 5 if that zero is sharp. The strongest peak of energy loss can lie far higher. Over 8 eV ε₁ often grazes zero, so the plasmon can be many eV wide, and another zero could have counted. Its energy hasn't been tested against measurement.", "The remaining notes are on the crystal's structure and ground state.", "Er is calculated as trivalent, with its 4f electrons held in the core, so their moment and levels are left out. Its PAW file is pslibrary's, regenerated with an added f projector that was set by agreement with VASP.", "r²SCAN puts the magnetic metals Cr, Fe and Co too low in energy beside many of their compounds, so one that has been made can seem unstable, most of all where that element is among its competing phases.", "r²SCAN can give a metal moments that are too large, or that the real one lacks, and can choose the wrong order."], "caution": "The crystal's structure or ground state is in some doubt; see the notes after the results.", "values": {"unscreened_plasma_energy_of_free_electrons_eV": 1.69, "least_unscreened_plasma_energy_over_polarisations_eV": 1.12, "polarisation_of_plasmon_and_onset": "in the direction in which the crystal conducts best", "lowest_plasmon_eV": 16.38, "interband_onset_eV": null, "reflectance_percent": {"450 nm": 42, "550 nm": 44, "633 nm": 47, "650 nm": 47}, "permittivity_at_633_nm": {"ε1": 3.6, "ε2": 16}, "interband_ε2": {"0.5 eV": 39, "0.75 eV": 32, "1 eV": 27, "1.25 eV": 25, "1.5 eV": 20, "2 eV": 15, "3 eV": 12, "5 eV": 9.1}, "colour_CIELAB": {"L*": 72, "a*": 0, "b*": 2, "C*": 2}, "sunlight_absorbed_by_an_opaque_piece_percent": 51, "daylight_through_a_10_nm_film_percent": 30, "width_of_hyperbolic_range_eV": 0.0, "absorption_of_a_small_sphere_in_water_um2_per_um3": {"400 to 700 nm": 15, "700 to 1350 nm": 5.5}, "mean_interband_ε2_from_800_to_2500_nm": 28}, "structure": {"cell": {"a": 10.217, "b": 4.126, "c": 9.884, "beta": 119.07}, "sites": [["Er", "4i", 0.0025, 0, 0.3288], ["Er", "4i", 0.1876, 0, 0.1037], ["Co", "4i", 0.2713, 0, 0.6265], ["Si", "4i", 0.349, 0, 0.4346], ["Si", "4i", 0.4964, 0, 0.1254]], "relaxed_in": "r²SCAN", "starting_structure": "a measured one from the Crystallography Open Database"}, "ground_state": {"method": "r²SCAN", "program": "our DFT code", "energy_above_hull_meV_per_atom": 3, "magnetic_order_without_4f_moments": "ferrimagnetic"}, "notes_on_the_results": {"notes": ["The free electrons' plasma energy is 1.69 eV (2.0 along b, 1.8 at 40° from a and 1.1 at 11° from c). The plasmon is given for light polarised in the direction in which the crystal conducts best. That polarisation's ε₁ first rises through zero at 0.38 eV, but with an ε₂ of 46 that is too damped to count as a plasmon. The lowest zero that is sharp, or has little loss, is the plasmon at 16.38 eV.", "For light polarised in the direction in which the crystal conducts best, the ε₂ of the transitions between bands is already over 1 at 0.3 eV, the lowest energy that is looked at, so no onset is given. A clear window, in which it stays under 1 just above the plasmon, is looked for only where the plasmon lies under 5 eV.", "At 633 nm, depending on the polarisation, the reflectance runs from 44 to 49%, a contrast of 5 points.", "The absorption of a small sphere of it in water has no strong, clear peak between 0.5 and 5 eV, but rises to 48 μm² per μm³ by 5 eV. The sphere's plasmon needs ε₁ near −3.5 and a small ε₂.", "From 5.07 eV to 5.77 eV, ε₁ is negative for one polarisation and positive for another, and that is the widest of several such stretches. But to count as hyperbolic it has to be larger in size than ε₂ in both, and no such range is 0.05 eV wide. Within that stretch it comes nearest at 5.48 eV, where ε is −1.1 + 8.9i at 41° from a and 1.1 + 9.6i along b.", "The remaining notes are on the crystal's structure and ground state.", "In its magnetic order, a distortion shifts atoms by up to 0.03 Å, which is averaged out in the structure that is given."]}, "run_times": {"this_property": ["Our DFT code, r²SCAN single point with independent-particle optics (20 atoms, 270 k-points, 166 empty bands, spin-polarised): 89 min on 16 vCPUs (AMD EPYC)."]}}